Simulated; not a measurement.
{"material": "amorphous SiO₂/largely crystalline HfO₂ with an oxide layer of 75% Al and 25% Zr", "family": "dipole layers between amorphous silica and largely crystalline hafnia", "design": {"dopant": "Al", "codopant": "Zr", "share": 25}, "added_cations_1e14_per_cm2": {"Al": 5.44, "Zr": 1.81}, "method": "Learned potentials made this structure. NEP89 quenched the two films, and PET-MAD relaxed them, and then, with every mass set to 25 u, melted the middle of the stack at 5000 K, held it at 3200 K for 4.5 ps, cooled it to 1400 K in 9 ps and then to 100 K, and relaxed it. r²SCAN at 500 eV (PAW, Γ point, dipole correction) then relaxed it for up to 12 steps, towards 0.12 eV/Å. Atoms tagged 0 stayed where the potentials put them, and those tagged 2 moved as one body. The undoped stacks' and crystalline oxides' values were calculated beforehand in the DFT code, with the same PAW files. A threshold shift is the vacuum step of a blank, which is the same stack with a layer of HfO₂, less this stack's.", "check_against_measurements": "This method missed its check: for six elements, differences between mean shifts were 0.32 V off, where 0.25 was allowed and predicting no change gives 0.44. That supports a large change's direction, and not its size. The other quantities are unchecked. Measured with Al alone, in other stacks: +40 mV for each 10¹⁴/cm² (Suarez-Segovia et al., IEEE Electron Device Letters), and +0.12 V for 0.56 nm of its oxide (Zheng et al., IEEE Transactions on Electron Devices, 2022). No measured shift was compared for Zr.", "limits": "There is no silicon channel, gate metal or fixed charge, and the layer was put at the interface by hand. The potentials have no explicit long-range electrostatics. PET-MAD's energies favour large dipoles more than r²SCAN's do, so it probably exaggerates differences between layers. The slab's free faces can set its gap. The melt's height is fixed by an assumed volume for each oxide, which the added thickness mostly repeats.", "note": "This is one small glass. Its step scatters from glass to glass by 0.6 to 1.2 V, depending on the layer, so only the mean of many is a prediction. A state's shares are as the DFT code divides it among the atoms, and another division would give other shares.", "zero_of_the_shifts": "The blank only adds HfO₂ to HfO₂, which should shift nothing, yet its vacuum step lies 0.26 ± 0.05 V from that of the stack with no layer, for an unknown cause. So the zero of these shifts is unsure by about that much, and those from the blank were mostly more negative than the measured ones.", "threshold_shift_of_all_cells_V": {"mean": 0.137, "standard_error": 0.077, "cells": 126, "mean_from_the_stack_with_no_layer": 0.397}, "r2SCAN": {"vacuum_step_hafnia_less_silica_eV": -1.375, "slab_gap_eV": 4.267, "highest_filled_state_shares": {"O": 0.94, "Si": 0.0, "Hf": 0.01, "Zr": 0.0, "Al": 0.05}, "lowest_empty_state_shares": {"O": 0.4, "Si": 0.0, "Hf": 0.59, "Zr": 0.01, "Al": 0.0}, "threshold_shift_V": -0.218, "largest_force_left_eV_per_angstrom": 0.069, "dopants": {"Al": {"effective_coordination_number": 3.93, "oxygen_bond_angstrom": 1.791, "share_of_its_oxygens_on_Si": 0.35, "share_of_its_oxygens_on_Hf": 0.6}, "Zr": {"effective_coordination_number": 6.24, "oxygen_bond_angstrom": 2.124, "share_of_its_oxygens_on_Si": 0.23, "share_of_its_oxygens_on_Hf": 0.77}}, "Si_O_Si_bridges": 44, "oxygens_on_one_Si": 8, "O_O_bonds": 0}, "structure_from_the_learned_potentials": {"cell_angstrom": [10.5, 10.5, 28.0], "elements": "O O O Si O Si O Si O O O Si Si O Si O Si O O Si O O O Si Si O O O Si Si O Si O Si O Si O Si O Si O O Si O Si O O O O Si O O O O O O O O O O Si O Si O Si O O O O O Si O O O O O Hf O Hf Hf Hf Hf O O O O Hf O O Hf O O Hf O O Hf O O Hf O O O Hf O O O O Hf O Hf Hf O O O Hf O Hf O Hf O Hf O O Hf O O O O O O O O O O Hf Hf O Hf O Hf O O Hf O Zr O O O O O Al O O Al O O O O Al O Al Al Zr O Al", "tags": "000101100101110000010110110111000110101010011011010010101100001101010001111121112211212122222212221121112121221222111212111222212112112122122112111111111111111111111", "positions_angstrom": [[5.747, 2.725, 7.379], [1.735, 3.892, 5.41], [0.318, 4.396, 7.557], [6.293, 3.007, 8.909], [6.294, 5.914, 7.239], [5.384, 3.777, 11.678], [0.805, 4.003, 10.1], [0.259, 4.372, 5.929], [9.318, 0.576, 5.148], [1.253, 4.316, 12.664], [5.131, 6.697, 5.143], [1.435, 9.155, 11.734], [0.605, 5.141, 8.954], [0.594, 8.056, 17.037], [8.843, 1.992, 5.809], [10.344, 5.91, 5.526], [7.461, 5.685, 8.341], [9.013, 8.357, 5.788], [1.593, 8.544, 7.512], [4.704, 9.496, 11.445], [6.5, 4.325, 5.188], [5.32, 9.032, 9.98], [0.439, 10.445, 11.9], [5.953, 2.95, 5.79], [1.703, 7.853, 9.009], [9.269, 4.866, 11.659], [3.918, 0.04, 8.375], [10.157, 2.4, 11.905], [1.215, 4.732, 14.227], [4.263, 8.949, 8.729], [9.634, 3.344, 5.319], [9.035, 6.769, 5.99], [1.346, 0.962, 8.181], [0.118, 3.896, 11.574], [5.52, 0.417, 11.634], [6.416, 5.857, 5.609], [0.898, 8.463, 10.306], [2.049, 9.017, 6.03], [6.826, 1.625, 9.602], [10.226, 0.905, 8.212], [10.01, 6.134, 9.596], [4.352, 7.884, 7.482], [3.193, 3.701, 6.138], [1.762, 6.246, 8.743], [8.885, 6.216, 10.722], [0.735, 9.336, 5.172], [3.156, 8.171, 9.563], [7.489, 6.313, 9.857], [9.304, 1.963, 7.378], [6.845, 1.33, 11.225], [8.743, 6.346, 7.563], [9.842, 10.011, 7.485], [2.226, 5.916, 14.788], [4.4, 3.028, 5.225], [9.015, 7.364, 11.811], [3.531, 5.275, 6.619], [5.213, 3.623, 10.006], [4.404, 3.046, 12.741], [7.236, 1.981, 5.474], [2.794, 10.474, 6.137], [9.833, 9.723, 5.885], [7.792, 6.409, 5.035], [9.797, 0.931, 11.33], [8.233, 0.612, 11.69], [3.943, 6.858, 6.245], [9.811, 0.969, 9.733], [7.516, 4.09, 8.658], [3.065, 9.591, 11.656], [2.828, 7.73, 5.432], [3.059, 2.506, 7.26], [2.815, 0.906, 7.49], [5.289, 8.555, 12.732], [6.095, 8.956, 15.435], [4.064, 0.492, 14.293], [9.144, 2.9, 19.316], [5.761, 5.521, 18.664], [0.448, 5.687, 22.535], [5.404, 5.36, 12.008], [9.199, 4.251, 17.708], [2.22, 9.406, 17.342], [2.199, 8.352, 21.43], [7.447, 5.688, 22.535], [4.206, 7.829, 17.265], [2.113, 0.27, 19.007], [7.448, 6.94, 20.951], [5.635, 2.837, 19.146], [9.197, 8.351, 21.433], [3.771, 2.814, 17.383], [7.446, 4.216, 21.147], [5.694, 3.1, 21.437], [0.446, 9.466, 21.147], [9.196, 4.54, 22.962], [7.449, 0.435, 22.541], [7.445, 1.689, 20.959], [5.145, 6.571, 14.837], [0.447, 0.434, 22.541], [5.702, 9.788, 22.962], [2.197, 4.538, 22.964], [5.486, 3.902, 17.366], [3.99, 10.464, 17.315], [7.45, 9.469, 21.144], [5.749, 0.3, 19.146], [7.545, 6.814, 18.861], [7.498, 3.02, 17.322], [5.692, 1.732, 22.913], [10.346, 5.696, 14.259], [2.196, 6.98, 22.902], [2.104, 4.127, 17.681], [5.697, 6.983, 22.905], [3.946, 5.688, 22.533], [7.446, 1.747, 15.551], [3.944, 4.214, 21.145], [9.195, 9.786, 22.965], [9.199, 1.73, 22.913], [0.424, 6.905, 18.767], [5.698, 8.047, 19.326], [7.287, 7.272, 15.592], [2.195, 1.728, 22.915], [0.394, 1.346, 18.885], [5.695, 4.542, 22.959], [3.911, 1.369, 18.848], [9.119, 7.797, 14.8], [2.241, 5.566, 19.054], [2.195, 3.097, 21.44], [0.447, 6.939, 20.949], [3.948, 6.94, 20.949], [2.2, 9.786, 22.96], [6.754, 2.828, 11.895], [9.2, 6.981, 22.907], [9.253, 7.992, 19.341], [2.202, 8.117, 19.137], [0.447, 1.688, 20.958], [2.144, 2.848, 19.301], [7.411, 8.167, 17.409], [9.195, 3.1, 21.438], [4.025, 6.632, 18.859], [3.944, 1.689, 20.958], [5.7, 8.352, 21.43], [9.356, 2.014, 15.227], [3.949, 0.435, 22.54], [3.952, 9.468, 21.146], [9.162, 5.541, 19.146], [7.507, 1.451, 18.847], [0.447, 4.214, 21.147], [5.737, 9.398, 17.614], [7.082, 0.484, 17.003], [0.328, 2.825, 17.42], [2.615, 8.312, 15.51], [5.727, 2.962, 15.417], [7.778, 5.667, 16.865], [3.669, 6.791, 15.76], [6.516, 0.867, 14.041], [9.197, 0.393, 18.818], [9.034, 6.637, 13.386], [7.339, 6.37, 13.694], [1.141, 8.255, 13.065], [3.769, 5.323, 16.973], [0.414, 5.349, 17.281], [4.914, 1.993, 14.047], [1.071, 0.483, 16.604], [5.411, 9.91, 14.144], [5.672, 6.62, 13.148], [0.807, 7.592, 14.957], [1.378, 3.43, 15.193], [0.48, 1.968, 15.821]]}, "structure_after_r2SCAN": {"cell_angstrom": [10.5, 10.5, 28.0], "elements": "O O O Si O Si O Si O O O Si Si O Si O Si O O Si O O O Si Si O O O Si Si O Si O Si O Si O Si O Si O O Si O Si O O O O Si O O O O O O O O O O Si O Si O Si O O O O O Si O O O O O Hf O Hf Hf Hf Hf O O O O Hf O O Hf O O Hf O O Hf O O Hf O O O Hf O O O O Hf O Hf Hf O O O Hf O Hf O Hf O Hf O O Hf O O O O O O O O O O Hf Hf O Hf O Hf O O Hf O Zr O O O O O Al O O Al O O O O Al O Al Al Zr O Al", "tags": "000101100101110000010110110111000110101010011011010010101100001101010001111121112211212122222212221121112121221222111212111222212112112122122112111111111111111111111", "positions_angstrom": [[5.747, 2.725, 7.379], [1.735, 3.892, 5.41], [0.318, 4.396, 7.557], [6.262, 3.058, 8.891], [6.294, 5.914, 7.239], [5.281, 3.964, 11.555], [0.767, 4.036, 10.068], [0.259, 4.372, 5.929], [9.318, 0.576, 5.148], [1.175, 4.548, 12.574], [5.131, 6.697, 5.143], [1.385, 9.3, 11.635], [0.596, 5.177, 8.934], [0.434, 8.493, 16.866], [8.843, 1.992, 5.809], [10.344, 5.91, 5.526], [7.461, 5.685, 8.341], [9.013, 8.357, 5.788], [1.593, 8.544, 7.512], [4.633, 9.641, 11.339], [6.5, 4.325, 5.188], [5.321, 9.103, 9.942], [0.378, 10.565, 11.848], [5.953, 2.95, 5.79], [1.709, 7.869, 9.003], [9.191, 4.935, 11.576], [3.918, 0.04, 8.375], [10.128, 2.511, 11.902], [1.133, 5.054, 14.102], [4.256, 8.948, 8.716], [9.634, 3.344, 5.319], [9.035, 6.769, 5.99], [1.346, 0.962, 8.181], [0.056, 4.003, 11.528], [5.437, 0.554, 11.578], [6.416, 5.857, 5.609], [0.882, 8.577, 10.22], [2.049, 9.017, 6.03], [6.768, 1.694, 9.611], [10.226, 0.905, 8.212], [10.019, 6.202, 9.558], [4.352, 7.884, 7.482], [3.193, 3.701, 6.138], [1.772, 6.262, 8.741], [8.87, 6.294, 10.662], [0.735, 9.336, 5.172], [3.172, 8.146, 9.57], [7.464, 6.356, 9.823], [9.304, 1.963, 7.378], [6.772, 1.483, 11.239], [8.743, 6.346, 7.563], [9.842, 10.011, 7.485], [2.133, 6.246, 14.63], [4.4, 3.028, 5.225], [9.016, 7.492, 11.688], [3.531, 5.275, 6.619], [5.155, 3.752, 9.896], [4.239, 3.258, 12.562], [7.236, 1.981, 5.474], [2.794, 10.474, 6.137], [9.833, 9.723, 5.885], [7.792, 6.409, 5.035], [9.734, 1.058, 11.311], [8.17, 0.782, 11.703], [3.943, 6.858, 6.245], [9.76, 1.042, 9.714], [7.516, 4.09, 8.658], [2.996, 9.771, 11.511], [2.828, 7.73, 5.432], [3.059, 2.506, 7.26], [2.815, 0.906, 7.49], [5.168, 8.734, 12.64], [5.936, 9.315, 15.264], [3.889, 0.784, 14.145], [8.982, 3.336, 19.095], [5.615, 5.936, 18.462], [0.296, 6.127, 22.308], [5.312, 5.55, 11.879], [9.047, 4.666, 17.484], [2.069, 9.825, 17.158], [2.047, 8.792, 21.203], [7.295, 6.128, 22.308], [4.105, 8.214, 17.052], [1.972, 0.688, 18.812], [7.296, 7.38, 20.724], [5.496, 3.264, 18.923], [9.045, 8.791, 21.206], [3.63, 3.219, 17.169], [7.294, 4.656, 20.92], [5.542, 3.54, 21.21], [0.294, 9.906, 20.92], [9.044, 4.98, 22.735], [7.297, 0.876, 22.314], [7.293, 2.129, 20.732], [5.046, 6.883, 14.685], [0.295, 0.875, 22.314], [5.55, 10.228, 22.735], [2.045, 4.978, 22.737], [5.344, 4.317, 17.152], [3.846, 10.857, 17.119], [7.298, 9.909, 20.916], [5.614, 0.728, 18.922], [7.391, 7.223, 18.655], [7.36, 3.425, 17.085], [5.54, 2.172, 22.686], [10.233, 5.952, 14.144], [2.043, 7.42, 22.675], [1.959, 4.534, 17.451], [5.545, 7.423, 22.678], [3.794, 6.128, 22.306], [7.314, 2.149, 15.341], [3.792, 4.654, 20.918], [9.043, 10.227, 22.738], [9.047, 2.17, 22.686], [0.266, 7.319, 18.557], [5.554, 8.476, 19.11], [7.119, 7.632, 15.403], [2.043, 2.168, 22.688], [0.253, 1.767, 18.678], [5.543, 4.982, 22.732], [3.775, 1.78, 18.631], [8.998, 8.09, 14.647], [2.08, 5.991, 18.814], [2.043, 3.537, 21.212], [0.295, 7.379, 20.722], [3.796, 7.38, 20.722], [2.048, 10.226, 22.733], [6.645, 3.012, 11.832], [9.048, 7.421, 22.68], [9.099, 8.412, 19.119], [2.069, 8.542, 18.925], [0.295, 2.128, 20.73], [1.986, 3.273, 19.073], [7.273, 8.552, 17.196], [9.043, 3.54, 21.211], [3.879, 7.046, 18.65], [3.792, 2.129, 20.73], [5.548, 8.792, 21.203], [9.226, 2.437, 15.021], [3.797, 0.875, 22.313], [3.8, 9.908, 20.919], [9.02, 5.962, 18.915], [7.368, 1.871, 18.626], [0.295, 4.655, 20.92], [5.608, 9.804, 17.399], [6.968, 0.88, 16.784], [0.157, 3.242, 17.221], [2.465, 8.647, 15.354], [5.557, 3.32, 15.219], [7.597, 6.043, 16.658], [3.559, 7.171, 15.582], [6.344, 1.198, 13.899], [9.055, 0.823, 18.623], [8.931, 6.892, 13.296], [7.234, 6.627, 13.54], [1.086, 8.394, 12.944], [3.632, 5.723, 16.782], [0.26, 5.784, 17.03], [4.729, 2.29, 13.928], [0.914, 0.89, 16.435], [5.247, 10.232, 13.97], [5.569, 6.837, 12.996], [0.667, 7.873, 14.858], [1.33, 3.787, 15.102], [0.336, 2.358, 15.649]]}, "run_times": ["melt and quench of 2 cells with the learned potential PET-MAD, 64 runs (165 atoms): 2,112 to 6,407 s each on 4 vCPUs (AMD EPYC, Intel Xeon).", "r²SCAN relaxation, 128 runs (165 atoms): 99 to 1,020 s each on 16 vCPUs (AMD EPYC, Intel Xeon).", "HSE06 single point, 3 runs (165 atoms): 383 to 416 s each on 16 vCPUs (AMD EPYC)."]}